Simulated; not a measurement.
{"formula": "CaMn7O12", "space_group": "Im-3", "property": "electric field gradients and quadrupole couplings", "method": {"name": "r²SCAN+U (U = 1.7 eV on Mn)", "program": "dft", "known_error": "In our tests on 74 crystals, none a known magnet or with a U, 83 quadrupole couplings lay typically 10% from the measured ones, but small ones can be far off, and in four salts with nearly degenerate d orbitals Fe's Mössbauer splittings were mostly 1.6 to 3 times too large."}, "notes": ["The gradients are for atoms at rest. Vzz is the tensor's principal value of largest size. A coupling is the size of eQVzz/h, for the isotope's tabulated quadrupole moment Q (Stone, IAEA, INDC(NDS)-0833, 2021). A site's number counts its element's sites in the structure's order.", "The gradients are those of the magnetic state, whose order, uneven filling of the orbitals or slight distortion can give a site a gradient or an asymmetry that the structure's symmetry forbids. Where it makes a site's atoms differ, the largest is given. An NQR line leaves out the hyperfine field of that order, which would split it.", "The remaining notes are on the crystal's structure and ground state.", "r²SCAN+U can choose the wrong magnetic order, or give one to a crystal that really has none."], "caution": "Some of these results are doubtful; see the notes after them.", "structure": {"cell": {"a": 7.388}, "sites": [["Ca", "2a", 0, 0, 0], ["Mn", "6b", 0, 0.5, 0.5], ["Mn", "8c", 0.25, 0.25, 0.25], ["O", "24g", 0, 0.1785, 0.3089]], "relaxed_in": "r²SCAN+U (U = 1.7 eV on Mn)", "starting_structure": "a measured one from the Crystallography Open Database"}, "values": {"sites": {"Ca": {"Vzz_1e21_V_per_m2": 0.0}, "Mn1": {"Vzz_1e21_V_per_m2": 9.89, "asymmetry": 0.22, "Vzz_axis": "along ⟨100⟩", "isotope": "55Mn", "quadrupole_coupling_size_MHz": 78.9, "highest_NQR_line_MHz": 23.5}, "Mn2": {"Vzz_1e21_V_per_m2": -0.31, "asymmetry": 0.0, "Vzz_axis": "along ⟨111⟩", "isotope": "55Mn", "quadrupole_coupling_size_MHz": 2.44, "highest_NQR_line_MHz": 0.733}, "O": {"Vzz_1e21_V_per_m2": -7.85, "asymmetry": 0.58, "isotope": "17O", "quadrupole_coupling_size_MHz": 4.86, "highest_NQR_line_MHz": 1.38}}}, "ground_state": {"method": "r²SCAN+U", "program": "dft", "energy_above_hull_meV_per_atom": 0, "magnetic_order": "ferromagnetic", "kind_of_order_is_decided_in_this_method": false}, "notes_on_the_results": {"notes": ["By Löwdin's projections, Mn1's d orbitals hold 5.02 electrons, and dxy + dx²−y² − (dxz + dyz)/2 − dz² is −0.22, with z along the axis of Vzz; Mn2's d orbitals hold 5.01 electrons, and dxy + dx²−y² − (dxz + dyz)/2 − dz² is −0.03, with z along the axis of Vzz. These counts move charge from anions to cations, so they compare only between sites with like neighbours, and to about 0.03 electron. A positive imbalance makes Vzz more positive, but uneven p orbitals, which aren't counted, often outweigh it.", "At O, a coarser mesh of k-points may change the gradient by up to a quarter, or by 0.04 × 10²¹ V/m² where it is small.", "The remaining notes are on the crystal's structure and ground state.", "The crystal's relaxation began in space group R-3 with 20 atoms in the primitive cell, and ended within 0.03 Å of the higher symmetry of space group Im-3.", "The Mn ions lie on a symmetry axis and, by a rough count from the net moment, may have their d level partly filled, and no run started from a Jahn–Teller distortion that alternates from ion to ion. So r²SCAN+U could have missed a gap that needs such a distortion, or an order of the orbitals or charges.", "The electrons with a U may settle in several states, and this is the lowest that a search found in this cell.", "The ground state's Fermi level lies about 1.0 eV above a gap of about 0.5 eV, with 3 electrons between them for every 20 atoms.", "The crystal comes out as a metal with its U, which suits insulators: a U favours moments, and an order of charges or orbitals that would open a gap can be missed."]}, "run_times": {"this_property": ["r²SCAN+U single point with electric field gradients, 2 runs (20 atoms, spin-polarised): 49 s (8×8×8 k-mesh) and 66 s (864 k-points) on 16 vCPUs (AMD EPYC).", "r²SCAN+U single point (20 atoms, 8×8×8 k-mesh, spin-polarised): 52 s on 16 vCPUs (AMD EPYC).", "Together these used 45 vCPU-minutes."]}}